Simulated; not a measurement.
{"formula": "LaNbO4", "space_group": "I4_1/a", "property": "the electronic and static permittivities, Born charges and optical vibrations at Γ", "method": {"name": "the dielectric response, starting from the crystal as relaxed in revPBE+D3", "program": "our DFT code", "run_in": "revPBE+D3", "as_run": ["Our DFT code calculated the response to a field and the vibrations at Γ by perturbation theory in revPBE+D3, for the relaxed crystal. The k-mesh may be coarse for the vibrations. It wasn't refined further, since a small error in their forces would change the static permittivity by under 4%."], "by_quantity": ["birefringence: revPBE+D3, of the electrons alone, at long wavelengths; in size", "refractive index: revPBE+D3, of the electrons alone, at long wavelengths"], "in_general": "Perturbation theory gives the electronic permittivity and, except in most magnets, the Born charges. Where it can't take the ground state's functional, another stands in. Harmonic vibrations give the ions' part. Against measurements, r²SCAN's electronic permittivity was typically 5% off (HSE06's 2%), at worst 31% high or 66% low, and the top frequency 3%. Across 120 crystals, r²SCAN's static permittivity was typically 4% off below 20, and 21% above. Our DFT code gives the electrons' response and force constants. A repeat uses VASP. Our own scripts take slopes where runs give only forces or Berry phases, impose symmetry and sum rules, find the modes, and apply Gonze and Lee's formulas."}, "notes": ["Our DFT code calculated the response to a field and the vibrations at Γ by perturbation theory in revPBE+D3, for the relaxed crystal. The k-mesh may be coarse for the vibrations. It wasn't refined further, since a small error in their forces would change the static permittivity by under 4%."], "structure": {"origin_choice": 2, "cell": {"a": 5.401, "c": 11.627}, "sites": [["La", "4a", 0, 0.25, 0.125], ["Nb", "4b", 0, 0.25, 0.625], ["O", "16f", 0.1612, 0.0053, 0.7111]], "relaxed_in": "revPBE+D3", "starting_structure": "a measured one from the Crystallography Open Database"}, "values": {"electronic_permittivity": 4.63, "static_permittivity": 18.0, "refractive_index": 2.153, "birefringence": 0.052, "lowest_optical_vibration_at_Γ_in_cm⁻¹": 89, "highest_vibration_at_Γ_without_the_longitudinal_shift_in_cm⁻¹": 791, "highest_vibration_at_Γ_with_the_longitudinal_shift_in_cm⁻¹": 804}, "notes_on_the_results": {"notes": ["Electronic permittivity ε∞, with the ions held: 4.71 in the plane of a and b and 4.48 along c, with a mean of 4.63. Well below the gap and above the vibrations, the mean gives a refractive index of 2.153, and the birefringence is 0.052, with the lower index for a field along c.", "Born charges in e, as means over directions: La +4.69, Nb +5.05, O −2.44 (principal values −4.07, −1.92 and −1.32).", "Static permittivity, with the ions free and the cell held: 19.8 in the plane of a and b and 14.6 along c, with a mean of 18.0. Of the 13.4 that the ions add to the mean, 4.34 comes from the vibration at 126 cm⁻¹ (kinetic energy 90% O), 2.97 from that at 176 cm⁻¹ (46% La, 33% Nb and 21% O) and 1.81 from that at 198 cm⁻¹ (89% O). The polar vibrations' mean frequency, weighted by what each adds and taken over inverse squares, is 170 cm⁻¹.", "Optical vibrations at Γ, without the longitudinal shift, run from 89 to 791 cm⁻¹, and number 33. The lowest one's kinetic energy is 65% Nb, 24% O and 11% La, and the highest one's 100% O. With the field that a long polar wave brings, the highest frequency in any direction is 804 cm⁻¹, and that vibration's kinetic energy is 79% O and 20% Nb."]}, "run_times": {"this_calculation": ["Our DFT code, revPBE+D3 DFPT Γ-point phonons, permittivity and Born charges with their ground state (12 atoms, 60 k-points, 60-point k-mesh for the density and further k-points of its own for the field's response): 10 s on 16 vCPUs (AMD EPYC)."]}}